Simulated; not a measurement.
{"formula": "MgS", "space_group": "F-43m", "property": "infrared spectrum", "method": {"name": "r²SCAN, from the harmonic vibrations at Γ and the Born charges", "program": "dft", "known_error": "In our tests of r²SCAN on 200 measured infrared and Raman lines of 41 crystals, half of the frequencies were within 1.6% and nine in ten within 7%, soft ones worst, but no intensity was compared with a measurement."}, "notes": ["By symmetry, the optical modes are T2, seen in both Raman and infrared spectra.", "The lines are at their harmonic, transverse frequencies. Stability away from Γ wasn't calculated. Intensities are areas, averaged over directions and for a mole of the formula as it's written. A relative one has the largest as 100. Only the main shares of the kinetic energy are given.", "The remaining notes are on the crystal's structure and ground state.", "The gap in r²SCAN is typically 20 to 30% too narrow, by our tests."], "structure": {"cell": {"a": 5.663}, "sites": [["Mg", "4a", 0, 0, 0], ["S", "4c", 0.25, 0.25, 0.25]], "relaxed_in": "r²SCAN", "starting_structure": "a calculated one from the Open Quantum Materials Database"}, "values": {"infrared_active_lines": 1, "strongest_line_cm-1": 336, "its_intensity_km_per_mol": 757, "total_intensity_km_per_mol": 757, "highest_polar_longitudinal_frequency_cm-1": 433, "lines": [{"frequency_cm-1": 336, "symmetry": "T2", "relative_intensity": 100, "raman_active": true, "kinetic_energy": "Mg 57%, S 43%"}]}, "measured": ["Measured on MgS (NaCl type, Fm-3m): zone-centre LO phonon 430 cm⁻¹."], "ground_state": {"method": "r²SCAN", "program": "dft", "energy_above_hull_meV_per_atom": 31, "magnetic_order": "none"}, "notes_on_the_results": {"notes": ["The Born charges, as means over directions and each element's atoms, are 1.89 for Mg and −1.89 for S. A flat surface's strongest phonon polariton, at which the permittivity is −1, lies at 414 cm⁻¹.", "The remaining notes are on the crystal's structure and ground state.", "The crystal lies 31 meV per atom above another structure of this formula, a measured one (COD 9008672) in space group Fm-3m."]}, "run_times": {"this_property": ["r²SCAN DFPT Γ-point phonons, permittivity and Born charges with their ground state (2 atoms, 6×6×6 k-mesh, 6×6×6 k-mesh for the field's response in a reduced basis): 32 s on 4 vCPUs (Intel Xeon)."]}}